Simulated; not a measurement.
{"formula": "Ce3Pt3Bi4", "space_group": "I-43d", "property": "a calculation that gave no result", "of": {"calculation": "harmonic phonons", "settings": {"functional": "r2SCAN", "listed": true}}, "method": {"name": "harmonic phonons, for the crystal as relaxed in r²SCAN+rVV10", "program": "dft"}, "notes": ["The remaining notes are on the crystal's structure and ground state.", "r²SCAN leaves the 4f electron of trivalent Ce at the Fermi level, which can make an insulator a metal. A partly filled 4f shell has several states in r²SCAN, and a calculation can end in one that is up to 0.1 eV per atom above the lowest."], "caution": "The crystal's structure or ground state is in some doubt; see the notes after the results.", "structure": {"cell": {"a": 10.028}, "sites": [["Ce", "12a", 0.375, 0, 0.25], ["Pt", "12b", 0.875, 0, 0.25], ["Bi", "16c", 0.0865, 0.0865, 0.0865]], "relaxed_in": "r²SCAN+rVV10", "starting_structure": "a calculated one from the Materials Project"}, "ground_state": {"method": "r²SCAN+rVV10", "program": "dft", "energy_above_hull_meV_per_atom": 9, "magnetic_order": "antiferromagnetic", "kind_of_order_is_decided_in_this_method": false}, "notes_on_the_results": {"notes": ["It was stopped before it finished.", "The remaining notes are on the crystal's structure and ground state.", "The magnetic order is undecided, since the lowest states are too close to rank with confidence. Only some starts reach its moments, and DFT often gives such a metal moments that the real one lacks, so this one's may not be real.", "In its magnetic order, a distortion shifts atoms by up to 0.01 Å, which is averaged out in the structure that is given."]}, "run_times": {"this_calculation": ["r²SCAN+rVV10 single point, with its SCF unconverged, 51 runs (spin-polarised): from 26 min (20 atoms, 128 k-points) to 2.5 h (40 atoms, 64 k-points) on 16 vCPUs, summing to 68 h.", "r²SCAN+rVV10 single point, 2 runs (20 atoms, 128 k-points, spin-polarised): 27 to 30 min each on 32 vCPUs.", "r²SCAN+rVV10 single point (20 atoms, 128 k-points, spin-polarised): 45 min on 16 vCPUs (AMD EPYC).", "r²SCAN+rVV10 single point, stopped by an error, 2 runs (20 atoms, 128 k-points, spin-polarised): 29 to 58 min each on 16 vCPUs.", "Together these used 1154 vCPU-hours."]}}